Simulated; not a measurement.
{"formula": "YAg5Ga7", "space_group": "Imm2", "property": "plasma frequency and Fermi velocity", "method": {"name": "r²SCAN", "program": "The DFT code and BoltzTraP2 26.3.1", "known_error": "In our tests on 28 metals, its plasma frequencies missed the measured ones by 13% in the median and were mostly too high, most of all in the magnets Fe and FeSn, at 1.7 and 2.6 times the measured."}, "notes": ["BoltzTraP2 interpolated the bands from 1106 irreducible k-points. The sums over the Fermi surface are at 300 K, without spin–orbit coupling. The plasma frequency is Drude's, unscreened. All electrons are taken to have one mean free path λ, which isn't calculated. Correlations that make electrons heavier are left out."], "structure": {"cell": {"a": 5.63, "b": 9.419, "c": 8.8}, "sites": [["Y", "2a", 0, 0, 0], ["Ag", "2b", 0, 0.5, 0.2606], ["Ag", "8e", 0.2491, 0.2563, 0.7468], ["Ga", "2a", 0, 0, 0.3562], ["Ga", "2a", 0, 0, 0.6454], ["Ga", "2b", 0, 0.5, 0.7329], ["Ga", "4d", 0, 0.3207, 0.4941], ["Ga", "4d", 0, 0.3475, 0.0004]], "relaxed_in": "r²SCAN", "starting_structure": "a calculated one from the Alexandria database"}, "values": {"plasma_frequency_eV": 4.61, "rms_fermi_velocity_1e5_m_per_s": 7.51, "resistivity_times_mean_free_path_1e-16_ohm_m2": 18.3, "lowest_plasma_frequency_eV": 4.52, "highest_plasma_frequency_eV": 4.67, "resistivity_times_mean_free_path_along_best_axis_1e-16_ohm_m2": 17.8, "resistivity_times_mean_free_path_along_worst_axis_1e-16_ohm_m2": 18.7}, "ground_state": {"method": "r²SCAN", "program": "dft", "energy_above_hull_meV_per_atom": 70, "magnetic_order": "none"}, "notes_on_the_results": {"notes": ["The plasma frequency is 4.67 eV along c, 4.65 along a and 4.52 along b, with a root mean square of 4.61. On their own k-mesh, these sums have 0.26 states per eV and atom at the Fermi level.", "The resistivity times λ is 17.8 × 10⁻¹⁶ Ω m² along a, 18.6 along c and 18.7 along b, with a harmonic mean of 18.3."]}, "run_times": {"this_property": ["r²SCAN single point with band energies, 7 runs (13 atoms, 180 k-points): from 13 s (bands at 59 k-points) to 2.5 min (bands at 320 k-points) on 16 vCPUs, summing to 7.3 min.", "BoltzTraP2, band interpolation and Boltzmann transport, 4 runs (13 atoms, 5 bands): from 4 s (59 irreducible k-points) to 9 s (1,106 irreducible k-points) on 4 vCPUs (AMD EPYC), summing to 23 s.", "Together these used 2.0 vCPU-hours."]}}